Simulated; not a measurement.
{"formula": "Ca2Pt3ZnGa4", "space_group": "P-4m2", "property": "relaxed structure and formation energy", "method": {"name": "r²SCAN", "program": "our DFT code", "known_error": "On alloys and other crystals with few anions or none in our tests, it missed measured formation enthalpies by 0.05 eV per atom and volumes by 1.5% on average. Its competing phases and elements may have used any of our builds. Put on one zero, their energies agreed within 0.13 meV per atom in nine of ten, but about one magnetic run in fifty ended in another state."}, "notes": ["A learned potential took the relaxation's first steps, and DFT finished it. No distortion of lower symmetry was looked for, except any that an order of spins or orbitals brings, so the crystal may be unstable against one.", "The values with spin–orbit coupling rest on a further run, with no atom moved. All the others leave it out. In our tests on six compounds, our DFT code and VASP differed by 0.01 eV per atom on average in the coupling's effect on the formation energy.", "The hull is built from a list of measured and predicted phases of these elements, in the same method. Most of those were relaxed by a learned potential and then loosely by DFT, which in a few left the potential's cell as it was.", "In our tests the cohesive energies of 22 transition metals missed by 0.4 eV per atom on average, and a compound carries its elements' errors in proportion.", "The states at the Fermi level are averaged over about 0.1 eV.", "A label such as Pt1 counts that element's sites, in the structure's order.", "The formation energy is relative to fcc Ca, fcc Pt, hcp Zn and α-Ga.", "Our list of phases has no other structure of this formula, so none was compared."], "structure": {"cell": {"a": 4.174, "c": 10.751}, "sites": [["Ca", "2g", 0, 0.5, 0.2509], ["Pt", "1a", 0, 0, 0], ["Pt", "2g", 0, 0.5, 0.634], ["Zn", "1b", 0.5, 0.5, 0], ["Ga", "1c", 0.5, 0.5, 0.5], ["Ga", "1d", 0, 0, 0.5], ["Ga", "2g", 0, 0.5, 0.8654]], "relaxed_in": "r²SCAN", "before_relaxation": {"source": "a calculated one from the Alexandria database", "space_group": "P-4m2", "cell": {"a": 4.157, "c": 11.119}, "sites": [["Ca", "2g", 0, 0.5, 0.2514], ["Pt", "1a", 0, 0, 0], ["Pt", "2g", 0, 0.5, 0.6359], ["Zn", "1b", 0.5, 0.5, 0], ["Ga", "1c", 0.5, 0.5, 0.5], ["Ga", "1d", 0, 0, 0.5], ["Ga", "2g", 0, 0.5, 0.8622]]}}, "values": {"formation_energy_eV_per_atom": -0.819, "energy_above_hull_meV_per_atom": 25, "cohesive_energy_eV_per_atom": 4.22, "band_gap_eV": 0.0, "states_at_fermi_level_per_eV_per_atom": 0.45, "unenhanced_sommerfeld_coefficient_mJ_per_K2_per_mol_of_atoms": 1.06, "density_g_per_cm3": 8.95, "volume_Å3_per_atom": 18.73, "magnetic_order": "none", "formation_energy_with_spin_orbit_eV_per_atom": -0.802, "band_gap_with_spin_orbit_eV": 0.0, "states_at_fermi_level_with_spin_orbit_per_eV_per_atom": 0.45, "dimensions_of_bonding": 3, "is_polar": false, "nearest_neighbours_Å": {"Pt–Ga": 2.49, "Zn–Ga": 2.54, "Ca–Pt": 3.2}, "neighbours": {"Ca": "6 Pt (4 at 3.20 and 2 at 3.41 Å), 8 Ga (4 at 3.21 and 4 at 3.40 Å) and 2 Zn at 3.41 Å", "Pt1": "4 Ga at 2.54 Å, 4 Zn at 2.95 Å and 4 Ca at 3.41 Å [distorted cuboctahedron]", "Pt2": "5 Ga (1 at 2.49 and 4 at 2.54 Å) and 4 Ca at 3.20 Å", "Zn": "4 Ga at 2.54 Å, 4 Pt at 2.95 Å and 4 Ca at 3.41 Å [distorted cuboctahedron]", "Ga1 and Ga2": "4 Pt at 2.54 Å, 4 Ga at 2.95 Å and 4 Ca at 3.40 Å [distorted cuboctahedron]", "Ga3": "3 Pt (1 at 2.49 and 2 at 2.54 Å), 2 Zn at 2.54 Å and 4 Ca at 3.21 Å"}, "lowest_mixture_of_other_formulas": [{"formula": "Ca2Pt3Ga5", "space_group": "Ibam", "share_of_atoms": 0.75, "formation_energy_eV_per_atom": -0.875, "structure_is_by_analogy": true}, {"formula": "CaPt2Zn4", "space_group": "P4_2/mnm", "share_of_atoms": 0.175, "formation_energy_eV_per_atom": -0.65, "structure_is_from": "Alexandria"}, {"formula": "CaPtGa", "space_group": "Pnma", "share_of_atoms": 0.075, "formation_energy_eV_per_atom": -0.989, "structure_is_from": "the Materials Project"}], "energy_above_that_mixture_meV_per_atom": 25}, "notes_on_the_results": {"notes": ["No lower state came from starting with parallel or opposed spins."]}, "run_times": {"relaxation_and_ground_state": ["The learned potential PET-MAD, first guess at the structure, which DFT may not use (10 atoms): 13 s on 4 vCPUs (AMD EPYC).", "Our DFT code, r²SCAN single point, 9 runs (10 atoms): from 12 s (196 k-points, light settings) to 31 s (196 k-points, spin-polarised, light settings) on 4 vCPUs (AMD EPYC), summing to 3.3 min.", "Our DFT code, r²SCAN single point, 3 runs (20 atoms, spin-polarised, light settings): from 8 s (98 k-points) to 21 s (108 k-points) on 16 vCPUs (AMD EPYC), summing to 43 s.", "Our DFT code, r²SCAN relaxation (10 atoms, 196 k-points, 5 steps): 26 s on 4 vCPUs (AMD EPYC).", "Our DFT code, r²SCAN relaxation (10 atoms, 486 k-points, 5 steps): 17 s on 16 vCPUs (AMD EPYC).", "Our DFT code, r²SCAN single point with band energies (10 atoms, 256 k-points, bands at 126 k-points): 42 s on 16 vCPUs (AMD EPYC).", "Our DFT code, r²SCAN single point with density of states (10 atoms, 147 k-points, 1,176-point k-mesh for the density of states): 24 s on 4 vCPUs (AMD EPYC).", "Our DFT code, r²SCAN+SOC single point with density of states (10 atoms, 147 k-points, 1,176-point k-mesh for the density of states): 43 s on 16 vCPUs (AMD EPYC).", "Together these used 56 vCPU-minutes."]}}